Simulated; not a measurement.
{"formula": "ZnMn3O10", "space_group": "P1", "property": "orbital make-up of the electronic states", "method": {"name": "r²SCAN+U+rVV10 (U = 1.7 eV on Mn), with Löwdin's projections of the states", "program": "our DFT code", "known_error": "In our tests on eleven compounds of Cr to Ni, VASP's U, which acts on other orbitals than our DFT code's, gave the d states 1 to 9 points more of the valence edge, in one made the lowest empty state another band's, and moved the d states' centre up by up to 0.4 eV and the anion's p down by up to 0.6 in the five where those were compared, while another choice of orbitals often changes a share by 10 to 60% of itself."}, "notes": ["Our DFT code projects the states on free atoms' orbitals, made orthogonal by Löwdin's method, and our own script averages over energy, so counts and shares are approximate.", "A shell's centre is the mean energy of the middle 80% of its filled states, over all its element's atoms, and its marks are the means around their 10% and 90% points. Its count includes its share of the bonds, so a formally empty shell has one too.", "What a shell has below the lowest energy that is counted, as in the 2s bands of N, O and F, is left out, so its count can be short.", "In our tests against measurement (in arXiv:1505.05245 and arXiv:2007.11150), r²SCAN put the d states of Zn and Cd 1.6 to 3.2 eV too high.", "Energies are from the valence-band top, and states are counted down to −12 eV, or −17 for Zn 3d. A shell may have gaps between its marks, so its centre is a mean and needn't be a level. Weight in a distant band can pull a mark far out, and the centre too.", "The U lowers the filled states of the shell that it acts on and raises the empty ones, so these figures depend on its size.", "The shares of the highest filled and the lowest empty state are means over any states that are degenerate with them. Those within 0.3 eV can differ, since a flatter band nearby can outweigh that state.", "The rest of the states lies in shells that aren't named, such as most elements' outer s, or in no orbital, as between the atoms. Most metals' empty p shells aren't projected on, so their neighbours' counts and shares take in part of that weight.", "The remaining notes are on the crystal's structure and ground state.", "In our tests on oxides, the gap in r²SCAN with a U missed measured ones by 0.5 eV on average, and was about as often too wide as too narrow.", "r²SCAN+U+rVV10 can choose the wrong magnetic order, or give one to a crystal that really has none."], "caution": "The crystal's structure or ground state is in some doubt; see the notes after the results.", "values": {"filled_shells": {"Zn 3d": {"electrons_per_atom": 9.9, "centre_eV": -4.89, "lower_mark_eV": -5.8, "upper_mark_eV": -2.7}, "Mn 3d": {"electrons_per_atom": 4.8, "centre_eV": -3.73, "lower_mark_eV": -6.0, "upper_mark_eV": -1.2}, "O 2p": {"electrons_per_atom": 4.6, "centre_eV": -3.21, "lower_mark_eV": -6.9, "upper_mark_eV": -0.6}}, "shares_within_0.3_eV_of_the_valence_band_top_percent": {"O 2p": 79, "Mn 3d": 15, "Zn 3d": 5, "the rest": 2}, "shares_within_0.3_eV_of_the_conduction_band_bottom_percent": {"O 2p": 83, "Mn 3d": 9, "the rest": 8}, "shares_of_the_highest_filled_state_percent": {"O 2p": 72, "Mn 3d": 21, "Zn 3d": 5, "the rest": 2}, "shares_of_the_lowest_empty_state_percent": {"O 2p": 76, "Mn 3d": 13, "Zn 3d": 1, "the rest": 10}, "other_spins_edge_below_the_valence_band_top_eV": 0.34, "other_spins_edge_above_the_conduction_band_bottom_eV": 0.33, "top_and_bottom_have_opposite_spins": false}, "structure": {"cell": {"a": 7.561, "b": 7.563, "c": 7.864, "alpha": 66.36, "beta": 84, "gamma": 60.14}, "sites": [["Zn", "1a", 0, 0, 0], ["Zn", "1a", 0.0608, 0.7877, 0.4362], ["Mn", "1a", 0.1732, 0.1779, 0.2187], ["Mn", "1a", 0.3161, 0.4654, 0.218], ["Mn", "1a", 0.4585, 0.7504, 0.2181], ["Mn", "1a", 0.6027, 0.0358, 0.2186], ["Mn", "1a", 0.7449, 0.3222, 0.2169], ["Mn", "1a", 0.8882, 0.6086, 0.2175], ["O", "1a", 0.0656, 0.7022, 0.0722], ["O", "1a", 0.0755, 0.3953, 0.7188], ["O", "1a", 0.1438, 0.3548, 0.3521], ["O", "1a", 0.2205, 0.0148, 0.0738], ["O", "1a", 0.2599, 0.6789, 0.7092], ["O", "1a", 0.3125, 0.6125, 0.3637], ["O", "1a", 0.3465, 0.2893, 0.0866], ["O", "1a", 0.4262, 0.9237, 0.3532], ["O", "1a", 0.4422, 0.5517, 0.7281], ["O", "1a", 0.4865, 0.5808, 0.083], ["O", "1a", 0.574, 0.2075, 0.3518], ["O", "1a", 0.6349, 0.8626, 0.084], ["O", "1a", 0.7151, 0.4965, 0.3494], ["O", "1a", 0.7482, 0.1735, 0.0719], ["O", "1a", 0.8025, 0.0525, 0.7255], ["O", "1a", 0.8138, 0.895, 0.7103], ["O", "1a", 0.8419, 0.7702, 0.3636], ["O", "1a", 0.9176, 0.4325, 0.0829], ["O", "1a", 0.9638, 0.3237, 0.7213], ["O", "1a", 0.9953, 0.0859, 0.3631]], "relaxed_in": "r²SCAN+U+rVV10 (U = 1.7 eV on Mn)", "starting_structure": "a calculated one from the Alexandria database"}, "ground_state": {"method": "r²SCAN+U+rVV10", "program": "our DFT code", "energy_above_hull_meV_per_atom": 76, "magnetic_order": "ferrimagnetic", "kind_of_order_is_decided_in_this_method": false}, "notes_on_the_results": {"notes": ["The remaining notes are on the crystal's structure and ground state.", "The crystal's relaxation moved far from the starting structure.", "The crystal's relaxation began in space group R-3 with 28 atoms in the primitive cell, and didn't keep that symmetry.", "The crystal holds O₂ or O₃ units that are hardly reduced. They gain from oxygen's fitted energy without having reacted, so it looks more stable than it is.", "The magnetic order is undecided, since the lowest states are too close to rank with confidence."]}, "run_times": {"this_property": ["Our DFT code, r²SCAN+U+rVV10 single point with density of states (28 atoms, 80 k-points, 720-point k-mesh for the density of states, spin-polarised): 13 min on 16 vCPUs (Intel Xeon)."]}}